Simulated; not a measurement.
{"formula": "La3Rh4Sn13", "space_group": "Pm-3n", "property": "relaxed structure and formation energy", "method": {"name": "r²SCAN", "program": "dft", "known_error": "On alloys and other crystals with few anions or none in our tests, it missed measured formation enthalpies by 0.05 eV per atom and volumes by 1.5% on average. Its competing phases and elements may have used any of our builds. Put on one zero, their energies agreed within 0.13 meV per atom in nine of ten, but about one magnetic run in fifty ended in another state."}, "notes": ["A learned potential took the relaxation's first steps, and DFT finished it. No distortion of lower symmetry was looked for, except any that an order of spins or orbitals brings, so the crystal may be unstable against one.", "The values with spin–orbit coupling rest on a further run, with no atom moved. All the others leave it out.", "The hull is built from a list of measured and predicted phases of these elements, in the same method. Most of those were relaxed by a learned potential and then loosely by DFT, which in a few left the potential's cell as it was.", "In our tests the cohesive energies of 22 transition metals missed by 0.4 eV per atom on average, and a compound carries its elements' errors in proportion.", "The states at the Fermi level are averaged over about 0.1 eV.", "A label such as Sn1 counts that element's sites, in the structure's order.", "The formation energy is relative to double hcp La, fcc Rh and grey Sn.", "Our list of phases has no other structure of this formula, so none was compared.", "r²SCAN puts grey tin, the reference for Sn, about 0.1 eV per atom too far below white tin, the metal (against the real difference in Mehl et al., arXiv:2010.07168). So a metal's formation energy can be about 0.1 eV too high for each Sn atom, as our fit to measured intermetallics also finds, with a wide scatter. That changes its energy above the hull only where elemental Sn is a competing phase."], "values": {"formation_energy_eV_per_atom": -0.616, "energy_above_hull_meV_per_atom": 0, "cohesive_energy_eV_per_atom": 4.41, "band_gap_eV": 0.0, "states_at_fermi_level_per_eV_per_atom": 0.3, "unenhanced_sommerfeld_coefficient_mJ_per_K2_per_mol_of_atoms": 0.7, "density_g_per_cm3": 8.35, "volume_Å3_per_atom": 23.59, "magnetic_order": "none", "formation_energy_with_spin_orbit_eV_per_atom": -0.614, "band_gap_with_spin_orbit_eV": 0.0, "states_at_fermi_level_with_spin_orbit_per_eV_per_atom": 0.3, "dimensions_of_bonding": 3, "is_polar": false, "nearest_neighbours_Å": {"Rh–Sn": 2.68, "Sn–Sn": 3.01, "La–Sn": 3.44}, "neighbours": {"La": "12 Sn (4 at 3.44 and 8 at 3.45 Å) and 4 Rh at 3.47 Å", "Rh": "6 Sn at 2.68 Å and 3 La at 3.47 Å", "Sn1": "12 Sn at 3.35 Å [icosahedron]", "Sn2": "2 Rh at 2.68 Å (132° apart), 4 Sn (1 at 3.01, 2 at 3.30 and 1 at 3.35 Å) and 3 La (1 at 3.44 and 2 at 3.45 Å)"}, "lowest_mixture_of_other_formulas": [{"formula": "LaRh2Sn4", "space_group": "Pnma", "share_of_atoms": 0.7, "formation_energy_eV_per_atom": -0.679, "structure_is_from": "the Materials Project"}, {"formula": "La2Sn5", "space_group": "Cmmm", "share_of_atoms": 0.175, "formation_energy_eV_per_atom": -0.641, "structure_is_from": "the Materials Project"}, {"formula": "Sn", "share_of_atoms": 0.125}], "energy_above_that_mixture_meV_per_atom": -28}, "measured": ["Measured at an unlisted temperature: a = 9.745 Å (Journal of Solid State Chemistry 53, 358, 1986; COD 1524933). The relaxed volume is 1.9% larger. In the measured cell, the relaxed fractional coordinates put every atom within 0.01 Å of its measured place.", "Measured: band gap 0 eV (Pr3Rh4Sn13 type, cP40, a metal, no gap).", "Measured: volume 23.14 Å³/atom (diffraction)."], "structure": {"cell": {"a": 9.808}, "sites": [["La", "6c", 0.25, 0, 0.5], ["Rh", "8e", 0.25, 0.25, 0.25], ["Sn", "2a", 0, 0, 0], ["Sn", "24k", 0, 0.1536, 0.3052]], "relaxed_in": "r²SCAN", "before_relaxation": {"source": "a measured one from the Crystallography Open Database", "space_group": "Pm-3n", "cell": {"a": 9.745}, "sites": [["La", "6c", 0.25, 0, 0.5], ["Rh", "8e", 0.25, 0.25, 0.25], ["Sn", "2a", 0, 0, 0], ["Sn", "24k", 0, 0.1538, 0.3056]]}}, "notes_on_the_results": {"notes": ["The relaxed crystal is itself among the listed phases, one from the Materials Project, and the Materials Project or the COD lists a sample in its space group.", "No lower state came from starting with parallel spins."]}, "run_times": {"relaxation_and_ground_state": ["The learned potential PET-MAD, first guess at the structure, which DFT may not use (40 atoms): 12 s on 4 vCPUs (Intel Xeon).", "r²SCAN single point, 4 runs (40 atoms): from 12 s (54 k-points, light settings) to 23 s (54 k-points, spin-polarised, light settings) on 16 vCPUs (AMD EPYC), summing to 69 s.", "r²SCAN relaxation, 2 runs (40 atoms): 25 s (5×5×5 k-mesh, 2 steps) and 34 s (54 k-points, 6 steps) on 16 vCPUs (AMD EPYC).", "r²SCAN single point with band energies (40 atoms, 54 k-points, bands at 19 k-points): 27 s on 16 vCPUs (AMD EPYC).", "r²SCAN single point with density of states (40 atoms, 3×3×3 k-mesh, 6×6×6 k-mesh for the density of states): 20 s on 16 vCPUs (AMD EPYC).", "r²SCAN+SOC single point with density of states (40 atoms, 3×3×3 k-mesh, 6×6×6 k-mesh for the density of states): 66 s on 16 vCPUs (AMD EPYC).", "Together these used 65 vCPU-minutes."]}}